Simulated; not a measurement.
{"formula": "YCo3Ni2", "space_group": "P6/mmm", "property": "relaxed structure and formation energy", "method": {"name": "r²SCAN", "program": "dft", "known_error": "On magnetic metals in our tests, it missed measured formation enthalpies by 0.08 eV per atom and volumes by 2% on average. Its competing phases and elements may have used any of our builds. Put on one zero, their energies agreed within 0.13 meV per atom in nine of ten, but about one magnetic run in fifty ended in another state."}, "notes": ["A learned potential took the relaxation's first steps, and DFT finished it. No distortion of lower symmetry was looked for, except any that an order of spins or orbitals brings, so the crystal may be unstable against one.", "The hull is built from a list of measured and predicted phases of these elements, in the same method. Most of those were relaxed by a learned potential and then loosely by DFT, which in a few left the potential's cell as it was.", "In our tests the cohesive energies of 22 transition metals missed by 0.4 eV per atom on average, and a compound carries its elements' errors in proportion.", "The states at the Fermi level are averaged over about 0.1 eV.", "The formation energy is relative to hcp Y (ferromagnetic in r²SCAN, unlike the real metal; the moments lower that metal by about 40 meV per Y atom), ferromagnetic fcc Co (lower in r²SCAN than its usual form) and ferromagnetic fcc Ni.", "Our list of phases has no other structure of this formula, so none was compared.", "The relaxed crystal is itself among the listed phases, one from the Materials Project.", "r²SCAN puts the magnetic metals Cr, Fe and Co too low in energy beside many of their compounds, so one that has been made can seem unstable, most of all where that element is among its competing phases. In our tests, the formation energies of CoSb, Co₂P, Zr₂Co, HfCo₂, FeGe, FeSi and Cr₃Si lay about 0.1 to 0.2 eV per atom above measured ones, but those of Pt's alloys with Cr or Fe (CrPt₃, FePt, FePt₃ and Fe₃Pt) lay about as far below.", "r²SCAN can give a metal moments that are too large, or that the real one lacks, and can choose the wrong order."], "values": {"formation_energy_eV_per_atom": -0.145, "energy_above_hull_meV_per_atom": 49, "cohesive_energy_eV_per_atom": 4.75, "band_gap_eV": 0.0, "states_at_fermi_level_per_eV_per_atom": 0.9, "unenhanced_sommerfeld_coefficient_mJ_per_K2_per_mol_of_atoms": 2.13, "density_g_per_cm3": 7.78, "volume_Å3_per_atom": 13.64, "magnetic_order": "ferromagnetic", "kind_of_order_is_decided_in_this_method": true, "net_moment_μB_per_formula_unit": 5.78, "dimensions_of_bonding": 3, "is_polar": false, "nearest_neighbours_Å": {"Co–Co": 2.43, "Co–Ni": 2.44, "Y–Ni": 2.81}, "neighbours": {"Y": "6 Ni at 2.81 Å and 12 Co at 3.15 Å", "Co": "4 Co at 2.43 Å, 4 Ni at 2.44 Å and 4 Y at 3.15 Å [icosahedron]", "Ni": "6 Co at 2.44 Å, 3 Y at 2.81 Å and 3 Ni at 2.81 Å"}, "shortest_distances_of_other_pairs_Å": {"Y–Y": 4.0}, "lowest_mixture_of_other_formulas": [{"formula": "YCo11", "space_group": "I4_1/amd", "share_of_atoms": 0.545, "formation_energy_eV_per_atom": -0.06, "structure_is_from": "our own calculations"}, {"formula": "YNi3", "space_group": "R-3m", "share_of_atoms": 0.345, "formation_energy_eV_per_atom": -0.349, "structure_is_from": "the Materials Project"}, {"formula": "Y15Ni32", "space_group": "F-43m", "share_of_atoms": 0.11, "formation_energy_eV_per_atom": -0.371, "structure_is_from": "the Materials Project"}], "energy_above_that_mixture_meV_per_atom": 49}, "structure": {"cell": {"a": 4.862, "c": 3.995}, "sites": [["Y", "1a", 0, 0, 0], ["Co", "3g", 0.5, 0, 0.5], ["Ni", "2c", "1/3", "2/3", 0]], "relaxed_in": "r²SCAN", "before_relaxation": {"source": "a calculated one from the Materials Project", "space_group": "P6/mmm", "cell": {"a": 4.864, "c": 4.008}, "sites": [["Y", "1a", 0, 0, 0], ["Co", "3g", 0.5, 0, 0.5], ["Ni", "2c", "1/3", "2/3", 0]]}}, "run_times": {"relaxation_and_ground_state": ["The learned potential PET-OMat, first guess at the structure, which DFT may not use (6 atoms): 8 s on 4 vCPUs (AMD EPYC).", "r²SCAN single point, 14 runs: from 4 s (6 atoms, 640 k-points, light settings) to 1.8 min (12 atoms, 384 k-points, spin-polarised, light settings) on 4 vCPUs, summing to 7.3 min.", "r²SCAN single point (12 atoms, 320 k-points, spin-polarised, light settings): 13 s on 16 vCPUs (Intel Xeon).", "r²SCAN relaxation, 4 runs (spin-polarised): from 18 s (6 atoms, 576 k-points, 6 steps) to 2.1 min (12 atoms, 320 k-points, 7 steps) on 4 vCPUs, summing to 3.9 min.", "r²SCAN relaxation (12 atoms, 600 k-points, spin-polarised, 5 steps): 4 s on one H100 GPU.", "r²SCAN single point (6 atoms, 640 k-points, spin-polarised, light settings): 21 s on 4 vCPUs (AMD EPYC 9R45).", "r²SCAN relaxation (6 atoms, 640 k-points, spin-polarised, 10 steps): 8.7 min on 4 vCPUs (Intel Xeon 6975P-C).", "r²SCAN single point with band energies (6 atoms, 1,300 k-points, bands at 234 k-points, spin-polarised): 9 s on 16 vCPUs (AMD EPYC).", "Together these used 87 vCPU-minutes and 4 s of an H100."]}}